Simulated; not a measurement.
{"formula": "Sr9Sn3O2", "space_group": "P-3m1", "property": "pair of antisites", "of": {"defect": "Sn and Sr on each other's sites", "charge": 0}, "method": {"name": "r²SCAN supercell, relaxed in a fixed cell", "program": "dft", "known_error": "It wasn't checked against measurement; in our tests larger cells changed it by up to 0.52 eV, and may change it by more where the two atoms aren't neighbours or leave their sites."}, "notes": ["Two nearby atoms of unlike elements, from among Sn and Sr, were exchanged in a supercell of 84 atoms that repeats every 12.8 Å, and all atoms were relaxed in the fixed cell.", "This functional tends to spread electrons that may really be localised, with a distortion and a deep level, and no starting structure was made to localise a single one.", "Only the neutral defect was calculated, though in a crystal with a gap a charged one may cost less.", "An element's sites are numbered in the order in which the structure lists them.", "The values leave out spin–orbit coupling."], "caution": "The crystal's structure or ground state is in some doubt; see the notes after the results.", "values": {"energy_to_exchange_two_nearby_atoms_eV": 4.12}, "structure": {"cell": {"a": 7.385, "c": 9.053}, "sites": [["Sr", "3e", 0.5, 0, 0], ["Sr", "6i", 0.1709, 0.8291, 0.327], ["Sn", "1a", 0, 0, 0], ["Sn", "2d", "1/3", "2/3", 0.6682], ["O", "2d", "1/3", "2/3", 0.1629]], "relaxed_in": "r²SCAN", "starting_structure": "a calculated one from the Alexandria database"}, "ground_state": {"method": "r²SCAN", "program": "dft", "energy_above_hull_meV_per_atom": 49, "magnetic_order": "none"}, "notes_on_the_results": {"notes": ["The cheapest pair is Sn2–Sr2 (3.69 Å), whose exchange takes 4.12 eV.", "The mean distance to the atoms that were nearest to each site goes from 3.70 to 3.84 Å with Sr on Sn2's site (11 Sr and 1 Sn, which end at 3.32 to 4.20 Å) and from 2.55 to 3.58 Å with Sn on Sr2's site (1 O). Those atoms are each site's nearest before the swap, and needn't be so afterwards. The distances that shorten by 0.4 Å or more, to under 3.6 Å, are 2 Sn–Sr from 3.82 to 3.34 Å and 1 Sn–Sn from 3.72 to 3.28 Å. In all, 1 Sn and 2 Sr move by 0.7 to 1.0 Å.", "It has a moment of 1.88 μB. The crystal's gap in r²SCAN is 0.16 eV, and the swap leaves 2.0 electrons in the conduction band or near it. Electrons or holes crowd the band of so small a cell, and an estimate of that, 0.03 eV, has been taken off the energy. Even so, the swap's energy can lie 0.5 eV from a lone one's.", "The final run's finer k-points raised the swap's energy by 0.36 eV, which is included. The swap is set against the supercell relaxed without it, which lies 0.06 eV under the undistorted crystal. One Sn lies 11.0 Å away, about as far as the supercell reaches, yet its bond to one Sr, which is 7.4 Å from the defect, goes from 3.68 to 3.54 Å. So the distortion may be that of the defect and its copies together, and a lone one's may differ. A learned potential (PET-OMat) gave DFT its first guesses. It finds the crystal itself ready to distort, as DFT does, so it didn't look for other minima, and one may be lower. Also relaxed: Sn2–Sr2 (3.72 Å), 0.19 eV higher; Sn1–Sr2 (3.68 Å), 0.38 eV higher. Further pairs were relaxed only with that potential, which puts Sn2–Sr1 (3.68 Å) and Sn1–Sr1 (3.69 Å) higher, though it can misrank them.", "The remaining notes are on the crystal's structure and ground state.", "In r²SCAN, a gap as narrow as this crystal's is often half the real one, or less."]}, "run_times": {"this_property": ["The learned potential PET-OMat, relaxations of a supercell with an antisite pair (84 atoms, 5 defect positions): 62 s on 16 vCPUs (AMD EPYC).", "r²SCAN relaxation in a fixed cell, 5 runs (84 atoms, 3 k-points): from 40 s (6 steps) to 6.4 min (spin-polarised, 11 steps) on 16 vCPUs, summing to 14 min.", "r²SCAN relaxation in a fixed cell, 2 runs (84 atoms, 3 k-points): 6 s (6 steps) and 6 s (8 steps) on one H100 GPU.", "r²SCAN single point, 3 runs (84 atoms, spin-polarised): from 8 s (3 k-points) to 23 s (18 k-points) on one H100 GPU, summing to 54 s.", "r²SCAN single point, 6 runs (84 atoms): from 79 s (18 k-points) to 5.1 min (3 k-points, spin-polarised) on 16 vCPUs, summing to 19 min.", "r²SCAN single point (14 atoms, 108 k-points): 34 s on 4 vCPUs (Intel Xeon Platinum 8124M).", "r²SCAN single point (14 atoms, 18 k-points): 4 s on 4 vCPUs (AMD EPYC 9R05).", "Together these used 9.2 vCPU-hours and 66 s of an H100.", "Its runs, timed or not, include those on the perfect crystal."]}}